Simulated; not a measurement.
{"formula": "V4SnC2As", "space_group": "P-6m2", "property": "Bader charges", "method": {"name": "r²SCAN, with Bader's analysis of the density", "program": "our DFT code", "known_error": "In our tests on over 100 crystals, our DFT code's and VASP's mean charges of an element differed by 0.01 e in the median, and by about 0.3 e at most, in perchlorates, where our DFT code's match a calculation with all the electrons."}, "notes": ["Sites are numbered by element in the order of the structure's list, and are given only where an element's atoms differ by 0.05 e or more.", "A Bader charge is not an oxidation state: in a salt it's usually smaller, and in an alloy it also counts how the atoms share the space.", "Our own script averages the atoms' charges, and gives any maximum of the density on a bond between two like atoms of a non-metal or metalloid to those atoms.", "Electrons between the atoms, as in an electride, count as an atom's unless the density has a maximum there.", "The values leave out spin–orbit coupling.", "The remaining notes are on the crystal's structure and ground state.", "r²SCAN puts grey tin, the reference for Sn, about 0.1 eV per atom too far below white tin, the metal (against the real difference in Mehl et al., arXiv:2010.07168). So a metal's formation energy can be about 0.1 eV too high for each Sn atom, as our fit to measured intermetallics also finds, with a wide scatter. That changes its energy above the hull only where elemental Sn is a competing phase.", "r²SCAN can give a metal moments that are too large, or that the real one lacks, and can choose the wrong order."], "caution": "The crystal's structure or ground state is in some doubt; see the notes after the results.", "values": {"mean_charges_e": {"V": 1.29, "Sn": -0.59, "C": -1.81, "As": -0.95}, "charges_of_unlike_sites_e": {"V1": 1.34, "V2": 1.24}, "mean_basin_volumes_Å3": {"V": 9.2, "Sn": 23.0, "C": 11.5, "As": 18.4}}, "structure": {"cell": {"a": 3.099, "c": 12.162}, "sites": [["V", "2g", 0, 0, 0.3541], ["V", "2h", "1/3", "2/3", 0.1858], ["Sn", "1a", 0, 0, 0], ["C", "2i", "2/3", "1/3", 0.2667], ["As", "1d", "1/3", "2/3", 0.5]], "relaxed_in": "r²SCAN", "starting_structure": "a calculated one from the Open Quantum Materials Database"}, "ground_state": {"method": "r²SCAN", "program": "our DFT code", "energy_above_hull_meV_per_atom": 52, "magnetic_order": "ferromagnetic", "kind_of_order_is_decided_in_this_method": false}, "notes_on_the_results": {"notes": ["The remaining notes are on the crystal's structure and ground state.", "The magnetic order is undecided, since the lowest states are too close to rank with confidence."]}, "run_times": {"this_property": ["Our DFT code, r²SCAN single point with Bader charges (8 atoms, 1,024 k-points, spin-polarised): 80 s on 4 vCPUs (AMD EPYC)."]}}